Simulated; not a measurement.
{"formula": "Rb2KTlBr6", "space_group": "P2_1/c", "property": "Bader charges", "method": {"name": "r²SCAN+rVV10, with Bader's analysis of the density", "program": "our DFT code", "known_error": "In our tests on over 100 crystals, our DFT code's and VASP's mean charges of an element differed by 0.01 e in the median, and by about 0.3 e at most, in perchlorates, where our DFT code's match a calculation with all the electrons."}, "notes": ["A Bader charge is not an oxidation state: in a salt it's usually smaller, and in an alloy it also counts how the atoms share the space.", "Our own script averages the atoms' charges, and gives any maximum of the density on a bond between two like atoms of a non-metal or metalloid to those atoms.", "The values leave out spin–orbit coupling.", "The remaining notes are on the crystal's structure and ground state.", "The gap of a halide in r²SCAN+rVV10 is typically 25 to 35% too narrow, by our tests."], "values": {"mean_charges_e": {"Rb": 0.86, "K": 0.83, "Tl": 1.19, "Br": -0.62}, "mean_basin_volumes_Å3": {"Rb": 29.4, "K": 21.0, "Tl": 19.3, "Br": 42.7}}, "structure": {"cell": {"a": 7.6, "b": 8.391, "c": 13.571, "beta": 123.8}, "sites": [["Rb", "4e", 0.2172, 0.091, 0.7544], ["K", "2a", 0, 0, 0], ["Tl", "2d", 0.5, 0, 0.5], ["Br", "4e", 0.1473, 0.168, 0.4507], ["Br", "4e", 0.2844, 0.7116, 0.4471], ["Br", "4e", 0.3749, 0.0254, 0.268]], "relaxed_in": "r²SCAN+rVV10", "starting_structure": "a calculated one from the Alexandria database"}, "ground_state": {"method": "r²SCAN+rVV10", "program": "our DFT code", "energy_above_hull_meV_per_atom": 14, "magnetic_order": "none"}, "run_times": {"this_property": ["Our DFT code, r²SCAN+rVV10 single point with Bader charges (20 atoms, 60 k-points): 32 s on 16 vCPUs (Intel Xeon)."]}}